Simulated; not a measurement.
{"formula": "Ba2MnTiO6", "space_group": "Fm-3m", "property": "orbital make-up of the electronic states", "method": {"name": "r²SCAN+U (U = 1.7 eV on Mn and 1.4 eV on Ti), with Löwdin's projections of the states", "program": "our DFT code", "known_error": "In our tests on eleven compounds of Cr to Ni, VASP's U, which acts on other orbitals than our DFT code's, gave the d states 1 to 9 points more of the valence edge, in one made the lowest empty state another band's, and moved the d states' centre up by up to 0.4 eV and the anion's p down by up to 0.6 in the five where those were compared, while another choice of orbitals often changes a share by 10 to 60% of itself."}, "notes": ["Our DFT code projects the states on free atoms' orbitals, made orthogonal by Löwdin's method, and our own script averages over energy, so counts and shares are approximate.", "A shell's centre is the mean energy of the middle 80% of its filled states, over all its element's atoms, and its marks are the means around their 10% and 90% points. Its count includes its share of the bonds, so a formally empty shell has one too.", "What a shell has below the lowest energy that is counted, as in the 2s bands of N, O and F, is left out, so its count can be short.", "Energies are from the valence-band top, and states are counted down to −12 eV, or −17 for Ba 5p. A shell may have gaps between its marks, so its centre is a mean and needn't be a level. Weight in a distant band can pull a mark far out, and the centre too.", "The U lowers the filled states of the shell that it acts on and raises the empty ones, so these figures depend on its size.", "The shares of the highest filled and the lowest empty state are means over any states that are degenerate with them. Those within 0.3 eV can differ, since a flatter band nearby can outweigh that state.", "The rest of the states lies in shells that aren't named, such as most elements' outer s, or in no orbital, as between the atoms. Most metals' empty p shells aren't projected on, so their neighbours' counts and shares take in part of that weight.", "The empty d shell of Ba is projected on for the shares, and not for the counts.", "The d shell of Ba is wide enough to take in part of the neighbours' states, so its weight in the filled states can be too high.", "These states are calculated without spin–orbit coupling, which would split Ba 5p.", "The remaining notes are on the crystal's structure and ground state.", "In our tests on oxides, the gap in r²SCAN with a U missed measured ones by 0.5 eV on average, and was about as often too wide as too narrow.", "r²SCAN+U can choose the wrong magnetic order, or give one to a crystal that really has none."], "caution": "The crystal's structure or ground state is in some doubt; see the notes after the results.", "values": {"filled_shells": {"Ba 5p": {"electrons_per_atom": 5.9, "centre_eV": -9.78, "lower_mark_eV": -10.2, "upper_mark_eV": -7.4}, "Mn 3d": {"electrons_per_atom": 4.8, "centre_eV": -4.01, "lower_mark_eV": -4.9, "upper_mark_eV": -1.2}, "Ti 3d": {"electrons_per_atom": 2.0, "centre_eV": -2.98, "lower_mark_eV": -4.9, "upper_mark_eV": -1.4}, "O 2p": {"electrons_per_atom": 5.1, "centre_eV": -2.05, "lower_mark_eV": -4.5, "upper_mark_eV": -0.4}}, "shares_within_0.3_eV_of_the_valence_band_top_percent": {"O 2p": 96, "Ba 5d": 1, "Mn 3d": 1, "the rest": 2}, "shares_within_0.3_eV_of_the_conduction_band_bottom_percent": {"Mn 3d": 48, "O 2p": 30, "Ti 3d": 14, "the rest": 8}, "shares_of_the_highest_filled_state_percent": {"O 2p": 99, "the rest": 1}, "shares_of_the_lowest_empty_state_percent": {"Mn 3d": 51, "O 2p": 21, "Ti 3d": 20, "Ba 5d": 1, "the rest": 7}}, "structure": {"cell": {"a": 7.899}, "sites": [["Ba", "8c", 0.25, 0.25, 0.25], ["Mn", "4a", 0, 0, 0], ["Ti", "4b", 0.5, 0.5, 0.5], ["O", "24e", 0.2471, 0, 0]], "relaxed_in": "r²SCAN+U (U = 1.7 eV on Mn and 1.4 eV on Ti)", "starting_structure": "a calculated one from the Alexandria database"}, "ground_state": {"method": "r²SCAN+U", "program": "our DFT code", "energy_above_hull_meV_per_atom": 64, "magnetic_order": "antiferromagnetic"}, "notes_on_the_results": {"notes": ["The highest energy at which Ba 5p holds most of the states is −9.35 eV, and the next band begins 4.05 eV above that.", "The remaining notes are on the crystal's structure and ground state.", "The crystal lies 64 meV per atom above another structure of this formula, one from our own calculations in space group R3m.", "In rougher runs, whose k-points may differ, another magnetic order lies only 1.7 meV per Mn above the one that is given, and has a gap in r²SCAN+U that is about 0.5 eV narrower."]}, "run_times": {"this_property": ["Our DFT code, r²SCAN+U single point with density of states, 2 runs (20 atoms, 6×6×6 k-mesh, 12×12×12 k-mesh for the density of states, spin-polarised): 94 to 95 s each on 16 vCPUs (AMD EPYC).", "Of these, the runs added for the analysis of the shells (methods run: r²SCAN+U) used 25 vCPU-minutes.", "Of these, the runs added for the analysis of the band edges (methods run: r²SCAN+U) used 25 vCPU-minutes.", "A calculation may also rest on runs that weren't added for it."]}}